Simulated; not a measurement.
{"property": "formation energy and charge levels of a defect in a 2D semiconductor or insulator", "host": "monolayer MoSe₂ (2H)", "formula": "MoSe2", "defect": "Se on a site of Mo", "symbol": "Se_Mo", "series": ["Atoms on a site of Mo, in monolayer MoSe₂, with what is put in changing", "Monolayers with Se on the site of a cation, with the host changing"], "method": "Plane-wave PAW DFT in our DFT code, on a free-standing monolayer that repeats only in its plane, with no symmetry and no vibrations. r²SCAN+rVV10 made 78 rough relaxations in a cell of 48 sites at one k-point, from different sites, remade bonds, random moves and net spins, and from the lowest neutral shapes among 120 relaxations in the learned potential PET-MAD and in another. r²SCAN+rVV10 relaxed the lowest few at each charge in the main cell of 108 sites at Γ, and HSE06, which has no dispersion here, relaxed the lowest few of those, and each charge's shape at the next. r²SCAN+rVV10 also tried HSE06's lowest. rev-vdW-DF2 relaxed only r²SCAN+rVV10's lowest, or failing that HSE06's. Each of these three functionals has its own lattice, which is held. Forces were brought under 0.025 eV/Å. The charges from −2 to +2 were tried. The screened hybrid is a single point on HSE06's structure. It is r²SCAN with a share of exact exchange that follows the sheet's calculated screening, from 6% at short range to 100% at long range. Spin–orbit coupling is only in the values that name it, which are single points with any moment along the normal. Each listed charge's lowest state in the main cell was tested by our DFT code's search for lower electronic states. A charged cell is corrected to a lone defect by our own form of the dielectric-slab correction (after Komsa and others, Phys. Rev. X 4, 031044), with r²SCAN+rVV10's static polarisabilities and the far atoms' potentials.", "lab_check_and_known_error": "This kind missed its lab check for levels, sites and ionisation energies, and passed it for the type of doping. The levels were measured by tunnelling in Mo and W dichalcogenides on substrates, while these sheets are free, and are themselves uncertain by 0.1 to 0.35 eV. With spin–orbit shifts added, HSE06's one-electron levels missed 21 measured depths by 0.30 eV on average (14% of the gap, against a mark of 10%), mostly by being shallower, and ordered 87% of clearly different pairs rightly. Its charge transition levels missed 12 by 0.29 eV (15%), the screened hybrid's by 0.27 (14%), and both ordered only 55% rightly. HSE06 had the measured type of doping in 24 of 26 cases, and the site, shape or spin in 10 of 14, some of them measured on thicker crystals, and two hosts' ionisation energies missed by 3% on average. Before doubtful measurements were set aside those were 25 of 29, 10 of 15 and, for three hosts, 6%. No formation energy was checked against a measurement. In r²SCAN+rVV10, and mostly in Mo and W dichalcogenides, a cell about twice as large moved formation energies and levels by 0.02 eV on average (under 1% of the mean energy or gap), though a shallow carrier's can move by 0.2. In that functional VASP repeated 49 formation energies to 0.02 eV on average (0.7% of their mean size), and 99 levels to under 0.01 eV (0.3% of the gap). In 59 cases from across this kind, a search with three times the starts found an HSE06 state that was over 0.1 eV lower (4% of a typical gap) at 10 of 195 charges, by up to 0.85 eV, though at none in a Mo or W dichalcogenide.", "definitions": "A defect counts as named while its guests stay near their sites and no other atom leaves its own by most of a bond. Other defects of the same atoms, such as swaps, weren't searched in full. Charge transition levels are thermodynamic, between the lowest shapes and spins found at each charge, and include the weakly screened energy of charging a sheet in vacuum. Of the band gaps, only the screened hybrid's and G₀W₀'s have that energy too, so a level just beyond another method's edge (a negative depth) can be inside a free sheet's gap. The screened hybrid's depths can be a few tenths of an eV too large, as its gap is mostly wider than G₀W₀'s and lacks spin–orbit coupling. A substrate or a dielectric would narrow the gap, and make donors and acceptors shallower. A carrier spreads over the cell if its mean weight on the outer half of the atoms is over 60% of that on all. A charge that is only such a carrier isn't counted, and a method that doesn't hold a charge has no value for its levels. A defect that is positive at mid-gap acts as a donor, and one that is negative as an acceptor, while a neutral one may still be a deep trap. There two charges are given where a level lies within 0.1 eV, and a neutral defect's spread carrier counts as given up. The screening length is 2π times the in-plane polarisability. One-electron levels are Kohn–Sham eigenvalues above that method's valence band, aligned by the far atoms with no charge correction. They're among the ten bands on either side of the last filled one, less those that spread over the cell. Without spin or spin–orbit coupling each holds two electrons. HSE06's solid reservoirs have r²SCAN+rVV10's cells, which are scaled to its own minimum unless they hold layers, chains or molecules. In a limit that is rich in one of the host's elements, the monolayer sets the other's, and no further compound is considered. A method in which the monolayer is unstable against its elements has no such limits. Heights count from the bent sheet, and nearest atoms are in Å from the defect's middle, with z along the normal. Moments are Hirshfeld's. A small v is a vacancy.", "notes": ["Se_Mo(0) has opposed moments in HSE06, which favours them, so it may be a broken-symmetry stand-in for the true spin state. Its largest moment is 0.5 μB there, and 0.0 in r²SCAN+rVV10, where a search found a state only 4 meV lower, probably with moments.", "Se_Mo(-2) has opposed moments in HSE06, which favours them, so it may be a broken-symmetry stand-in for the true spin state. Its largest moment is 0.3 μB there, and 0.0 in r²SCAN+rVV10.", "Se_Mo(-2) fits the model of its charge poorly, so its correction is less sure.", "In HSE06 the level to the charge +2 lies well inside the valence band, and isn't listed."], "host_values": {"lattice_constants_Å": {"HSE06": [3.281], "r²SCAN+rVV10": [3.304], "rev-vdW-DF2": [3.304]}, "bonds_in_HSE06_Å": {"Mo–Se": [2.51]}, "band_gap_eV": {"HSE06": 1.98, "screened hybrid": 2.44, "r²SCAN+rVV10": 1.57, "rev-vdW-DF2": 1.49, "r²SCAN+rVV10 with spin–orbit coupling": 1.46, "G₀W₀ from r²SCAN, on HSE06's structure": 2.18}, "valence_band_from_the_vacuum_eV": {"HSE06": -5.72, "screened hybrid": -5.99, "r²SCAN+rVV10": -5.58, "rev-vdW-DF2": -5.53, "r²SCAN+rVV10 with spin–orbit coupling": -5.48}, "static_screening_length_in_r²SCAN+rVV10_Å": 49.5, "carriers_trapped_by_the_perfect_sheet": {"about": "In the same cells and methods, the sheet with no defect was searched for a pair of holes or of electrons that traps itself, from joined atoms and broken bonds, and in HSE06 for a single carrier, from a few distortions. A positive depth means that they are lower trapped than in the band, and a negative one that the state is metastable. No barrier to trapping was calculated, and none of this was checked against a measurement.", "states": [{"carriers": "an electron", "structure_in_HSE06": "No bond is made or broken. The largest moment is 0.53 μB, on Mo.", "transition": "(0/-1)", "below_the_conduction_band_eV": {"HSE06": -0.29, "screened hybrid": -0.07}}]}, "formation_energy_eV_per_formula_unit": {"HSE06": -2.31, "r²SCAN+rVV10": -2.05, "rev-vdW-DF2": -1.85}}, "formation_energy_when_neutral_eV": {"from solid Se (P3_121) and bcc Mo": {"HSE06": 5.83, "r²SCAN+rVV10": 5.36, "rev-vdW-DF2": 5.0}, "Mo-rich": {"HSE06": 6.98, "r²SCAN+rVV10": 6.39, "rev-vdW-DF2": 5.92}, "Se-rich": {"HSE06": 3.52, "r²SCAN+rVV10": 3.32, "rev-vdW-DF2": 3.15}}, "charge_with_the_Fermi_level_at_mid_gap": {"HSE06": "0", "screened hybrid": "0", "r²SCAN+rVV10": "0", "rev-vdW-DF2": "0"}, "charges_stable_within_the_gap": {"HSE06": [1, 0, -1], "screened hybrid": [1, 0, -1]}, "charge_transition_levels": [{"transition": "(+1/0)", "from_the_vacuum_eV": {"HSE06": -5.5, "screened hybrid": -5.51, "r²SCAN+rVV10": -5.51, "rev-vdW-DF2": -5.58, "r²SCAN+rVV10 with spin–orbit coupling": -5.5}, "above_the_valence_band_eV": {"HSE06": 0.22, "screened hybrid": 0.48, "r²SCAN+rVV10": 0.07, "rev-vdW-DF2": -0.04, "r²SCAN+rVV10 with spin–orbit coupling": -0.02}, "below_the_conduction_band_eV": {"HSE06": 1.76, "screened hybrid": 1.96, "r²SCAN+rVV10": 1.5, "rev-vdW-DF2": 1.54, "r²SCAN+rVV10 with spin–orbit coupling": 1.48}}, {"transition": "(0/-1)", "from_the_vacuum_eV": {"HSE06": -4.5, "screened hybrid": -4.48, "r²SCAN+rVV10": -4.49, "rev-vdW-DF2": -4.45, "r²SCAN+rVV10 with spin–orbit coupling": -4.48}, "above_the_valence_band_eV": {"HSE06": 1.23, "screened hybrid": 1.5, "r²SCAN+rVV10": 1.09, "rev-vdW-DF2": 1.08, "r²SCAN+rVV10 with spin–orbit coupling": 1.0}, "below_the_conduction_band_eV": {"HSE06": 0.75, "screened hybrid": 0.93, "r²SCAN+rVV10": 0.48, "rev-vdW-DF2": 0.41, "r²SCAN+rVV10 with spin–orbit coupling": 0.47}}, {"transition": "(-1/-2)", "from_the_vacuum_eV": {"HSE06": -3.35, "screened hybrid": -3.37, "r²SCAN+rVV10": -3.4, "rev-vdW-DF2": -3.52, "r²SCAN+rVV10 with spin–orbit coupling": -3.39}, "above_the_valence_band_eV": {"HSE06": 2.38, "screened hybrid": 2.62, "r²SCAN+rVV10": 2.18, "rev-vdW-DF2": 2.02, "r²SCAN+rVV10 with spin–orbit coupling": 2.09}, "below_the_conduction_band_eV": {"HSE06": -0.4, "screened hybrid": -0.18, "r²SCAN+rVV10": -0.61, "rev-vdW-DF2": -0.52, "r²SCAN+rVV10 with spin–orbit coupling": -0.62}, "notes_on_the_results": {"caution": ["In HSE06 and the screened hybrid the perfect sheet's own level for trapped electrons is deeper than this one or within 0.2 eV of it, so in this step the defect holds them little better, if at all."]}}], "agreement_of_the_methods": "HSE06, r²SCAN+rVV10 and rev-vdW-DF2 agree on the sign of the formation energy from the elements, and span 0.83 eV, or 14% of the largest. HSE06, screened hybrid, r²SCAN+rVV10 and rev-vdW-DF2 agree on its charge at mid-gap. From the vacuum, the 4 functionals' (+1/0) levels span 0.08 eV, or 4% of HSE06's gap. From the vacuum, the 4 functionals' (0/-1) levels span 0.05 eV, or 3% of HSE06's gap. From the vacuum, the 4 functionals' (-1/-2) levels span 0.17 eV, or 9% of HSE06's gap.", "states": [{"charge": 1, "method": "HSE06", "net_spin_μB": 1, "structure": "One Se lies 0.75 Å sideways from a site of Mo, with 4 Se at 2.51 Å and 2 Mo at 2.75 Å. From it, that site's other neighbours are 2 Se at 3.22 and 3.24 Å.", "largest_moments_μB": ["Mo 0.31", "Mo 0.30", "Mo 0.24", "Mo 0.22", "Se -0.06", "Mo 0.06", "Mo 0.05"], "Bader_charges_e": ["Se +0.19"], "one_electron_levels_in_the_gap_eV": {"HSE06": ["0.08: up, filled, 74% on Mo, 26% on Se", "0.12: up, filled, 89% on Se, 11% on Mo", "0.85: up, empty, 50% on Mo, 50% on Se", "1.59: up, empty, 71% on Mo, 29% on Se", "0.84: down, empty, 72% on Mo, 28% on Se", "1.28: down, empty, 59% on Mo, 41% on Se", "1.85: down, empty, 65% on Mo, 35% on Se"], "r²SCAN+rVV10 with spin–orbit coupling": ["0.03 (×2): filled", "0.36: empty", "0.48: empty", "0.76: empty", "1.14: empty", "1.31: empty"]}, "charge_correction_eV": 0.71, "nearest_atoms": ["Se 0.00 0.00 0.01", "Se 1.15 -1.45 1.70", "Se 1.15 -1.45 -1.69", "Se -0.69 1.73 1.70", "Se -0.69 1.72 -1.69", "Se -2.41 -1.39 1.63", "Se -2.42 -1.39 -1.64", "Mo 2.72 -0.38 0.00", "Mo 1.03 2.55 0.00", "Mo -4.02 -0.44 0.00", "Mo -2.39 -3.25 0.00", "Mo -2.32 2.60 0.00", "Mo 1.09 -3.30 0.00", "Se 2.67 1.54 1.66", "Se 2.66 1.54 -1.66"], "next_states_found": [{"higher_by_eV": {"HSE06": 0.11}, "net_spin_μB": 3, "structure": "One Se lies 0.79 Å sideways from a site of Mo, with 4 Se at 2.52 Å and 2 Mo at 2.71 Å. From it, that site's other neighbours are 2 Se at 3.17 Å."}]}, {"charge": 0, "method": "HSE06", "net_spin_μB": 0, "structure": "One Se lies 0.75 Å sideways from a site of Mo, with 4 Se at 2.51 Å and 2 Mo at 2.74 Å. From it, that site's other neighbours are 2 Se at 3.22 Å.", "largest_moments_μB": ["Mo -0.49", "Mo 0.49", "Mo -0.22", "Mo 0.21"], "Bader_charges_e": ["Se +0.21"], "one_electron_levels_in_the_gap_eV": {"HSE06": ["0.18: up, filled, 90% on Se, 10% on Mo", "0.25: up, filled, 64% on Mo, 36% on Se", "1.29: up, empty, 61% on Mo, 39% on Se", "1.82: up, empty, 68% on Mo, 32% on Se", "0.18: down, filled, 90% on Se, 10% on Mo", "0.25: down, filled, 64% on Mo, 36% on Se", "1.29: down, empty, 61% on Mo, 39% on Se", "1.82: down, empty, 68% on Mo, 32% on Se"], "r²SCAN+rVV10 with spin–orbit coupling": ["0.13 (×2): filled", "0.21 (×2): filled", "0.75 (×2): empty", "1.29 (×2): empty"]}, "nearest_atoms": ["Se 0.00 0.00 0.00", "Se -0.69 1.71 1.71", "Se 1.14 -1.45 1.71", "Se 1.14 -1.45 -1.70", "Se -0.69 1.71 -1.70", "Se -2.40 -1.38 1.64", "Se -2.40 -1.39 -1.64", "Mo 2.72 -0.40 0.00", "Mo 1.01 2.55 0.00", "Mo -4.01 -0.43 0.00", "Mo -2.38 -3.25 0.00", "Mo -2.33 2.59 0.00", "Mo 1.08 -3.31 0.00", "Se 2.65 1.53 1.65", "Se 2.65 1.53 -1.65"], "next_states_found": [{"higher_by_eV": {"HSE06": 0.08}, "net_spin_μB": 2, "structure": "One Se lies 0.72 Å sideways from a site of Mo, with 4 Se at 2.51 Å and 2 Mo at 2.76 Å. From it, that site's other neighbours are 2 Se at 3.23 Å."}]}, {"charge": -1, "method": "HSE06", "net_spin_μB": 1, "structure": "One Se lies 0.74 Å sideways from a site of Mo, with 4 Se at 2.51 Å and 2 Mo at 2.75 Å. From it, that site's other neighbours are 2 Se at 3.20 Å.", "largest_moments_μB": ["Mo 0.58", "Mo 0.58", "Mo -0.26", "Mo -0.26", "Se 0.11", "Se 0.11", "Mo 0.08"], "Bader_charges_e": ["Se +0.23"], "one_electron_levels_in_the_gap_eV": {"HSE06": ["0.04: up, filled, 51% on Se, 49% on Mo", "0.20: up, filled, 90% on Se, 10% on Mo", "0.28: up, filled, 71% on Mo, 29% on Se", "0.58: up, filled, 50% on Mo, 50% on Se", "1.94: up, empty, 65% on Mo, 35% on Se", "0.08: down, filled, 56% on Se, 44% on Mo", "0.44: down, filled, 90% on Se, 10% on Mo", "0.54: down, filled, 72% on Mo, 28% on Se", "1.63: down, empty, 55% on Mo, 44% on Se", "1.89: down, empty, 65% on Mo, 35% on Se"], "r²SCAN+rVV10 with spin–orbit coupling": ["0.21: filled", "0.26: filled", "0.36: filled", "0.47: filled", "0.61: filled", "1.16: empty", "1.40 (×2): empty"]}, "charge_correction_eV": 0.73, "nearest_atoms": ["Se 0.00 0.00 0.00", "Se 1.13 -1.44 1.71", "Se -0.68 1.70 1.71", "Se 1.13 -1.44 -1.71", "Se -0.68 1.70 -1.72", "Se -2.38 -1.37 1.63", "Se -2.38 -1.37 -1.63", "Mo 2.72 -0.40 0.00", "Mo 1.01 2.55 0.00", "Mo -4.00 -0.43 0.00", "Mo -2.37 -3.25 0.00", "Mo -2.32 2.60 0.00", "Mo 1.09 -3.31 0.00", "Se 2.65 1.53 1.65", "Se 2.65 1.53 -1.65"]}, {"charge": -2, "method": "HSE06", "net_spin_μB": 0, "structure": "One Se lies 0.70 Å sideways from a site of Mo, with 4 Se at 2.50 Å and 2 Mo at 2.77 Å. From it, that site's other neighbours are 2 Se at 3.17 Å.", "largest_moments_μB": ["Mo -0.35", "Mo 0.35", "Mo 0.32", "Mo -0.32"], "Bader_charges_e": ["Se +0.26"], "one_electron_levels_in_the_gap_eV": {"HSE06": ["0.19: up, filled, 62% on Se, 38% on Mo", "0.53: up, filled, 89% on Se, 11% on Mo", "0.56: up, filled, 69% on Mo, 31% on Se", "1.06: up, filled, 55% on Mo, 45% on Se", "0.19: down, filled, 62% on Se, 38% on Mo", "0.53: down, filled, 89% on Se, 11% on Mo", "0.56: down, filled, 69% on Mo, 31% on Se", "1.06: down, filled, 55% on Mo, 45% on Se"], "r²SCAN+rVV10 with spin–orbit coupling": ["0.10 (×2): filled", "0.48 (×2): filled", "0.54 (×2): filled", "1.03 (×2): filled"]}, "charge_correction_eV": 2.92, "nearest_atoms": ["Se 0.00 0.00 0.00", "Se -0.65 1.71 1.71", "Se -0.65 1.71 -1.71", "Se 1.15 -1.42 1.71", "Se 1.15 -1.42 -1.71", "Se -2.33 -1.35 -1.66", "Se -2.33 -1.35 1.66", "Mo 2.74 -0.39 0.00", "Mo 1.03 2.57 0.00", "Mo -2.31 -3.23 0.00", "Mo -3.95 -0.38 0.00", "Mo 1.13 -3.30 0.00", "Mo -2.29 2.62 0.00", "Se 2.67 1.54 1.64", "Se 2.67 1.54 -1.64"], "next_states_found": [{"higher_by_eV": {"HSE06": 0.24}, "net_spin_μB": 0, "structure": "One Se lies 0.80 Å sideways from a site of Mo, with 2 Se at 2.46 Å and 2 Mo at 2.64 Å. From it, that site's other neighbours are 4 Se at 2.96 Å."}, {"higher_by_eV": {"HSE06": 0.26}, "net_spin_μB": 2, "structure": "One Se lies 0.87 Å sideways from a site of Mo, with 4 Se at 2.53 Å and 2 Mo at 2.68 and 2.70 Å. From it, that site's other neighbours are 2 Se at 3.29 Å."}]}], "lowest_neutral_shapes_of_the_search": [{"method": "r²SCAN+rVV10, roughly, in the small cell", "above_the_lowest_eV": 0.0, "net_spin_μB": 0, "structure": "One Se lies 0.77 Å sideways from a site of Mo, with 4 Se at 2.52 Å and 2 Mo at 2.75 Å. From it, that site's other neighbours are 2 Se at 3.21 Å."}, {"method": "r²SCAN+rVV10, roughly, in the small cell", "above_the_lowest_eV": 0.75, "net_spin_μB": 0, "structure": "One Se lies 0.66 Å sideways from a site of Mo, with 2 Se at 2.46 Å and 2 Mo at 2.73 and 2.76 Å. From it, that site's other neighbours are 4 Se at 2.95 Å."}], "run_times": ["r²SCAN+rVV10 single point in our DFT code (48 atoms): 16 s on 4 vCPUs (AMD EPYC).", "r²SCAN+rVV10 rough relaxations of the search, up to eight in turn, in our DFT code, 17 runs (48 atoms): 33 to 1,130 s each on 4 vCPUs (AMD EPYC, Intel Xeon).", "relaxations with a learned potential, and not DFT (48 atoms): 3 s on one shared H100.", "relaxations with the learned potential PET-MAD, and not DFT (48 atoms): 68 s on 16 vCPUs (Intel Xeon).", "r²SCAN+rVV10 single point in our DFT code, 7 runs (108 atoms): 37 to 80 s each on 16 vCPUs (AMD EPYC, Intel Xeon).", "r²SCAN+rVV10 relaxation in our DFT code, 11 runs (108 atoms): 52 to 127 s each on 16 vCPUs (AMD EPYC).", "HSE06 single point in our DFT code (108 atoms): 18 s on one H200.", "HSE06 relaxation in our DFT code, 12 runs (108 atoms): 160 to 1,339 s each on 16 vCPUs (AMD EPYC).", "HSE06 search for a lower electronic state in our DFT code, 5 runs (108 atoms): 1,496 to 7,056 s each on 16 vCPUs (AMD EPYC).", "r²SCAN+rVV10 search for a lower electronic state in our DFT code, 5 runs (108 atoms): 204 to 785 s each on 16 vCPUs (AMD EPYC).", "screened hybrid single point in our DFT code (108 atoms): 23 s on one H200.", "screened hybrid single point with a search for a lower electronic state in our DFT code, 5 runs (108 atoms): 41 to 165 s each on one H200.", "rev-vdW-DF2 single point in our DFT code (108 atoms): 30 s on 16 vCPUs (AMD EPYC).", "rev-vdW-DF2 relaxation with a search for a lower electronic state in our DFT code, 5 runs (108 atoms): 57 to 169 s each on 16 vCPUs (AMD EPYC).", "r²SCAN+rVV10 spin–orbit single point in our DFT code (108 atoms): 14 s on one H200.", "r²SCAN+rVV10 spin–orbit single point with a search for a lower electronic state in our DFT code, 5 runs (108 atoms): 18 to 48 s each on one H200."]}